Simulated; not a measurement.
{"formula": "VIr3", "space_group": "Pm-3m", "property": "core-level shift in X-ray photoemission", "of": {"line": "Ir 4f", "reference": "iridium, in space group 225"}, "method": {"name": "r²SCAN without spin–orbit coupling, with a core electron lifted to the Fermi level on one atom in a supercell of 32 atoms, and the valence electrons relaxed (ΔSCF). Our own script subtracts the reference crystal's result", "program": "VASP 6.6.1", "known_error": "In our tests on 43 lines of metals it missed the measured shifts by 0.3 eV on average, and Pd's and Pt's in intermetallics were about 0.6 too high."}, "notes": ["A positive shift is a higher binding energy than the reference's. The initial-state part is from the level's depth in the ground state, and the screening part is positive where the hole is screened less well than in the reference. Satellites, vibrations and surfaces are left out.", "The level's depth is from the crystal's own cell, and the screening part from two runs of the supercell with the same settings, with the hole and without. There the hole's atom is a species of its own, and the others may have softer PAW files.", "The reference was calculated at its measured structure.", "The remaining notes are on the crystal's structure and ground state.", "A real form can lie above another if it is made at high pressure or temperature. DFT can also misrank two forms, as r²SCAN puts rutile above anatase, and hcp Co above bcc."], "caution": "The crystal's structure or ground state is in some doubt; see the notes after the results.", "structure": {"cell": {"a": 3.809}, "sites": [["V", "1a", 0, 0, 0], ["Ir", "3c", 0, 0.5, 0.5]], "relaxed_in": "r²SCAN", "starting_structure": "a measured one from the Crystallography Open Database"}, "values": {"binding_energy_from_the_fermi_level_eV": 60.55, "binding_energy_shift_eV": -0.25, "initial_state_part_eV": -0.33, "screening_part_eV": 0.09, "counted_from": "the Fermi level", "reference_counted_from": "the Fermi level"}, "ground_state": {"method": "r²SCAN", "program": "our DFT code", "energy_above_hull_meV_per_atom": 19, "magnetic_order": "none"}, "notes_on_the_results": {"notes": ["The remaining notes are on the crystal's structure and ground state.", "The crystal lies 19 meV per atom above another structure of this formula, one from the Materials Project in space group P6_3/mmc."]}, "run_times": {"this_property": ["VASP, r²SCAN ground state with its core levels, 2 runs: 13 s (1 atom, 24×24×24 k-mesh) and 72 s (4 atoms, 4,000 k-points) on 16 vCPUs.", "VASP, r²SCAN ΔSCF core-level binding energy from a ground state and a core-hole run, 2 runs: 4.0 min (27 atoms, 4×4×4 k-mesh) and 6.3 min (32 atoms, 54 k-points) on 16 vCPUs.", "Together these used 3.1 vCPU-hours.", "Its runs, timed or not, include those on its reference."]}}